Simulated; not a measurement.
{"formula": "C14H13ClN2PdS", "space_group": "P-1", "property": "band gap", "method": {"name": "HSE06, without phonons or spin–orbit coupling, but for the values that name the coupling", "program": "dft", "known_error": ""}, "notes": ["Coordinates of k are in the reciprocal axes of the conventional cell."], "values": {"band_gap_eV": 2.31, "gap_type": "direct", "valence_top_at": "Γ", "conduction_bottom_at": "Γ", "least_direct_gap_eV": 2.31, "band_gap_with_spin_orbit_eV": 2.31}, "structure": {"cell": {"a": 7.122, "b": 8.714, "c": 11.142, "alpha": 104.97, "beta": 94.36, "gamma": 98.05}, "sites": [["N", "2i", 0.2215, 0.0818, 0.0221], ["N", "2i", 0.2614, 0.9399, 0.9858], ["H", "2i", 0.0525, 0.1588, 0.5651], ["H", "2i", 0.1144, 0.4359, 0.3768], ["H", "2i", 0.0631, 0.4679, 0.8667], ["H", "2i", 0.0966, 0.3653, 0.5704], ["H", "2i", 0.1485, 0.3618, 0.151], ["H", "2i", 0.2236, 0.9699, 0.3972], ["H", "2i", 0.2888, 0.2615, 0.5911], ["H", "2i", 0.2129, 0.3727, 0.9513], ["H", "2i", 0.2458, 0.3678, 0.7942], ["H", "2i", 0.2408, 0.0875, 0.8024], ["H", "2i", 0.2962, 0.9693, 0.5832], ["H", "2i", 0.3742, 0.6948, 0.5177], ["H", "2i", 0.4175, 0.5426, 0.6762], ["Pd", "2i", 0.2889, 0.8113, 0.1071], ["C", "2i", 0.1483, 0.2512, 0.539], ["C", "2i", 0.142, 0.3166, 0.3314], ["C", "2i", 0.1627, 0.2069, 0.4015], ["C", "2i", 0.1588, 0.2752, 0.2046], ["C", "2i", 0.2028, 0.0538, 0.3424], ["C", "2i", 0.1975, 0.1222, 0.1467], ["C", "2i", 0.2203, 0.0087, 0.2164], ["C", "2i", 0.2055, 0.4392, 0.881], ["C", "2i", 0.2777, 0.9682, 0.773], ["C", "2i", 0.2931, 0.8799, 0.8607], ["C", "2i", 0.306, 0.9001, 0.6506], ["C", "2i", 0.3424, 0.7255, 0.8248], ["C", "2i", 0.3512, 0.7456, 0.614], ["C", "2i", 0.3724, 0.6594, 0.7016], ["S", "2i", 0.383, 0.62, 0.9389], ["Cl", "2i", 0.3317, 0.6842, 0.2635]], "relaxed_in": "r²SCAN+rVV10", "starting_structure": "a measured one from the Crystallography Open Database"}, "ground_state": {"method": "r²SCAN+rVV10", "program": "dft", "energy_above_hull_meV_per_atom": 259, "band_gap_eV": 1.62, "magnetic_order": "none"}, "notes_on_the_results": {"notes": ["The valence bands are as high at the zone-boundary point k = (0, 0, 0.5), to within 0.01 eV.", "The conduction bands are as low at the zone-boundary point k = (0, 0.5, 0), to within 0.01 eV.", "Spin–orbit coupling doesn't change the gap in r²SCAN on this structure, and so is taken not to change HSE06's."]}, "run_times": {"this_property": ["HSE06 single point with band energies (64 atoms, 18 k-points, bands at 6 k-points): 39 s on 32 vCPUs (AMD EPYC).", "r²SCAN single point, 2 runs (64 atoms): 10 s (18 k-points) and 20 s (72 k-points) on 16 vCPUs (AMD EPYC).", "r²SCAN single point with band energies, 2 runs (64 atoms, 18 k-points): 14 s (bands at 37 k-points) and 34 s (bands at 81 k-points) on 16 vCPUs (AMD EPYC).", "r²SCAN+SOC single point with band energies (64 atoms, 18 k-points, with a search for the band edges over many further k-points): 32 s on 16 vCPUs (AMD EPYC).", "Together these used 50 vCPU-minutes.", "Of these, the runs added for a study of the band edges with spin–orbit coupling (methods run: r²SCAN, r²SCAN+SOC) used 29 vCPU-minutes.", "A calculation may also rest on runs that weren't added for it."]}}